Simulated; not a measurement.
{"material": "amorphous Al₆₄Si₂₆Sr₁₀ oxide", "family": "amorphous high-κ oxides", "design": {"base": "Al", "second": "Si", "second_percent": 26, "third": "Sr", "third_percent": 10, "fourth": null, "fourth_percent": 0, "nitrogen": 0}, "nominal_atomic_percent": {"Al": 24.81, "O": 61.24, "Si": 10.08, "Sr": 3.88}, "method": "One cell of this glass, which learned potentials quenched from the melt and DFT then relaxed. One cell's values scatter about the glass's. Springs kept the hot anions from pairing. So fast a quench leaves more disorder than a real glass has, and the composition may really crystallise or unmix. VASP then calculated the cells in r²SCAN+rVV10 at one k-point, without spin. A cell counts as relaxed if no force is over 0.15 eV/Å. A learned potential proposes how the ions follow a strain or a field, and directions in which it slides are pinned. That can leave one cell's modulus a fifth too high. The moduli are Voigt's averages, an upper bound. Neighbours are counted within 1.32 times the cation's usual distance to its three nearest anions, and their means are over the cations. The mean bond length averages each kind of bond's median. The formation energy is from the elements' crystals and molecules, whose runs had their own cutoff and k-meshes, with no correction. The electrons' responses are plain r²SCAN's. The spectrum is of independent electrons on a finer mesh, with the empty bands raised by HSE06's shift. Tauc's line is fitted where α is 30,000 to 200,000 per cm, and no gap is given where it ends well below the cells' lowest transitions. The index is at 633 nm, from ε∞ in a finite field, with that spectrum's dispersion.", "check_against_measurements": {"summary": "Against measurements on dense films and bulk glasses of oxides and oxynitrides, this method's mean error, and its root-mean-square error in a change, were: density 1% low and 5% (45 cases); Young's modulus 18% low and 21% (29 cases); index 1% high and 3% (34 cases); dielectric constant κ 3% low and 37% (76 cases); Tauc gap 13% low and 23% (31 cases, and 1 with no value). Over amorphous materials of all sorts, they were 1% high and 2% for 50 bond lengths, and 1% high and 13% for 53 coordination numbers. No formation energy or thermal conductivity was compared.", "properties": {"density": {"bar": "met", "least_change_taken_as_resolved": "12%"}, "Young's modulus": {"bar": "missed, with an error in a change of 21% (23% among films), against a bar of 11% and 64% for predicting no change", "least_change_taken_as_resolved": "26%"}, "refractive index": {"bar": "missed, with an error in a change of 4.1% among films, against a bar of 3.5% and 19% for predicting no change", "least_change_taken_as_resolved": "7%"}, "dielectric constant κ": {"bar": "missed, with an error in a change of 37% (45% among films), against a bar of 15% and 90% for predicting no change", "least_change_taken_as_resolved": "57%"}, "Tauc gap": {"bar": "missed, with an error in a change of 23%, against a bar of 9% and 39% for predicting no change", "least_change_taken_as_resolved": "26%"}, "mean bond length": {"bar": "missed, with an error in a change of 2.7% among films, against a bar of 2% and 22% for predicting no change", "least_change_taken_as_resolved": "4%"}, "mean coordination number": {"bar": "missed, with an error in a change of 13% (15% among films), against a bar of 10% and 69% for predicting no change", "least_change_taken_as_resolved": "17%"}}}, "atoms_in_the_cell": {"Al": 26, "O": 63, "Si": 10, "Sr": 4}, "density_g_per_cm3": 3.105, "youngs_modulus_gpa": 117.428, "mean_coordination": 4.675, "mean_bond_length_angstrom": 1.889, "formation_energy_ev_per_atom": -3.17, "bulk_modulus_gpa": 86.631, "shear_modulus_gpa": 46.083, "failures": [], "structure_from_the_learned_potential": {"cubic_cell_side_angstrom": 10.781, "positions_angstrom": {"Al": [[10.642, 6.744, 10.553], [4.067, 2.212, 6.897], [2.68, 3.003, 4.622], [2.516, 10.051, 0.036], [7.859, 0.368, 1.447], [0.419, 1.152, 0.565], [7.488, 7.327, 9.588], [2.024, 6.787, 5.754], [4.713, 5.138, 6.172], [8.615, 4.97, 10.421], [7.213, 1.285, 7.035], [8.921, 3.196, 7.493], [3.742, 3.666, 2.23], [6.357, 3.335, 0.906], [5.246, 0.272, 0.997], [2.505, 0.907, 2.583], [7.499, 9.208, 6.606], [7.416, 8.752, 2.638], [9.05, 0.963, 9.756], [2.54, 5.296, 10.622], [6.837, 6.758, 4.635], [2.796, 2.608, 9.943], [10.683, 9.326, 5.073], [4.489, 7.809, 9.952], [0.04, 3.801, 9.355], [4.628, 8.11, 6.592]], "O": [[3.172, 3.587, 0.601], [9.081, 4.334, 8.805], [6.8, 5.744, 9.502], [0.014, 3.226, 7.434], [9.989, 0.288, 4.782], [3.921, 3.592, 5.712], [2.03, 1.051, 10.404], [1.332, 9.932, 5.976], [3.526, 2.182, 3.268], [2.962, 1.216, 5.832], [8.861, 9.398, 1.665], [10.635, 7.868, 8.795], [10.588, 2.067, 9.794], [0.754, 10.138, 0.952], [1.669, 5.12, 6.248], [7.642, 10.699, 10.327], [3.558, 0.133, 1.42], [6.395, 1.589, 1.195], [1.8, 4.053, 9.477], [2.243, 5.931, 1.471], [1.944, 9.424, 9.22], [6.136, 5.252, 5.167], [4.554, 8.125, 8.288], [8.146, 9.245, 4.151], [8.136, 8.242, 8.26], [3.272, 2.098, 8.376], [5.043, 10.739, 10.058], [4.251, 5.965, 10.127], [8.251, 1.788, 8.405], [6.685, 10.277, 7.924], [9.873, 10.374, 8.865], [5.672, 1.85, 6.633], [8.819, 6.778, 10.515], [0.16, 5.528, 3.34], [6.289, 7.512, 3.128], [1.635, 6.724, 9.822], [7.501, 0.07, 5.772], [8.553, 6.548, 4.29], [5.525, 3.579, 10.146], [9.448, 9.16, 6.547], [3.895, 6.653, 5.901], [8.131, 2.652, 6.065], [7.996, 1.035, 3.241], [6.263, 8.461, 10.135], [6.393, 7.966, 6.004], [9.939, 4.804, 5.576], [1.062, 1.774, 2.097], [3.979, 9.457, 5.677], [3.535, 8.581, 0.385], [0.972, 2.922, 5.026], [4.963, 4.756, 7.838], [7.957, 3.974, 0.864], [9.374, 1.113, 0.823], [0.131, 9.074, 3.353], [5.43, 3.942, 2.278], [2.605, 4.419, 3.419], [2.303, 6.965, 3.932], [0.162, 7.33, 5.345], [2.585, 10.411, 3.745], [2.003, 7.667, 7.256], [6.353, 9.976, 1.893], [0.089, 7.679, 1.168], [10.479, 4.968, 10.697]], "Si": [[2.74, 10.425, 5.342], [6.381, 10.057, 9.51], [10.527, 9.08, 1.821], [0.514, 4.054, 6.101], [9.606, 8.961, 8.162], [1.555, 7.947, 8.719], [10.054, 6.171, 4.619], [1.756, 5.79, 2.981], [8.458, 0.03, 4.436], [5.378, 4.953, 9.352]], "Sr": [[6.296, 2.923, 4.426], [9.976, 2.648, 3.284], [1.188, 0.76, 7.91], [3.949, 8.432, 2.826]]}}, "structure_relaxed_by_dft": {"cubic_cell_side_angstrom": 10.778, "positions_angstrom": {"Al": [[10.645, 6.74, 10.551], [4.067, 2.216, 6.891], [2.682, 2.984, 4.627], [2.503, 10.05, 0.044], [7.85, 0.371, 1.445], [0.413, 1.156, 0.565], [7.487, 7.334, 9.605], [2.02, 6.785, 5.757], [4.71, 5.138, 6.168], [8.615, 4.973, 10.423], [7.211, 1.279, 7.029], [8.913, 3.197, 7.49], [3.734, 3.669, 2.227], [6.36, 3.34, 0.911], [5.237, 0.278, 0.997], [2.501, 0.909, 2.578], [7.496, 9.202, 6.617], [7.412, 8.742, 2.621], [9.045, 0.962, 9.752], [2.548, 5.29, 10.614], [6.833, 6.754, 4.63], [2.788, 2.602, 9.936], [10.684, 9.318, 5.08], [4.484, 7.806, 9.951], [0.041, 3.801, 9.347], [4.629, 8.113, 6.591]], "O": [[3.177, 3.574, 0.594], [9.072, 4.334, 8.804], [6.804, 5.75, 9.516], [0.01, 3.228, 7.437], [9.99, 0.279, 4.781], [3.918, 3.595, 5.714], [2.019, 1.049, 10.4], [1.337, 9.935, 5.975], [3.53, 2.18, 3.263], [2.964, 1.227, 5.814], [8.858, 9.387, 1.653], [10.632, 7.861, 8.807], [10.579, 2.072, 9.794], [0.755, 10.138, 0.962], [1.67, 5.12, 6.254], [7.636, 10.7, 10.323], [3.55, 0.138, 1.411], [6.387, 1.595, 1.206], [1.801, 4.053, 9.469], [2.251, 5.913, 1.468], [1.94, 9.424, 9.224], [6.127, 5.248, 5.157], [4.552, 8.133, 8.288], [8.132, 9.241, 4.134], [8.128, 8.247, 8.267], [3.266, 2.097, 8.368], [5.037, 10.753, 10.05], [4.253, 5.962, 10.122], [8.245, 1.785, 8.398], [6.682, 10.278, 7.92], [9.873, 10.371, 8.868], [5.67, 1.844, 6.624], [8.824, 6.779, 10.518], [0.16, 5.53, 3.337], [6.288, 7.503, 3.118], [1.643, 6.717, 9.82], [7.514, 0.061, 5.778], [8.55, 6.552, 4.288], [5.543, 3.574, 10.139], [9.45, 9.143, 6.546], [3.893, 6.658, 5.904], [8.136, 2.644, 6.054], [7.995, 1.035, 3.236], [6.252, 8.465, 10.137], [6.389, 7.962, 6.001], [9.938, 4.802, 5.57], [1.054, 1.776, 2.102], [3.984, 9.461, 5.675], [3.529, 8.583, 0.384], [0.973, 2.916, 5.03], [4.976, 4.766, 7.833], [7.963, 3.973, 0.876], [9.369, 1.106, 0.819], [0.12, 9.066, 3.359], [5.422, 3.951, 2.271], [2.597, 4.405, 3.423], [2.304, 6.957, 3.937], [0.165, 7.328, 5.347], [2.587, 10.407, 3.734], [1.992, 7.674, 7.25], [6.354, 9.976, 1.881], [0.106, 7.676, 1.167], [10.481, 4.966, 10.689]], "Si": [[2.743, 10.427, 5.332], [6.373, 10.061, 9.505], [10.523, 9.073, 1.823], [0.516, 4.052, 6.103], [9.607, 8.955, 8.165], [1.556, 7.942, 8.72], [10.051, 6.172, 4.616], [1.758, 5.781, 2.98], [8.454, 0.025, 4.431], [5.386, 4.953, 9.352]], "Sr": [[6.289, 2.911, 4.414], [9.969, 2.655, 3.292], [1.184, 0.764, 7.904], [3.951, 8.411, 2.824]]}}, "run_times": ["melt and quench on the learned potential PET-MAD-S 1.6 (with VASP's single points, to correct its pressure), 6 runs (96 to 103 atoms): 2,880 to 6,431 s each on 4 vCPUs (AMD EPYC, Intel Xeon).", "r²SCAN+rVV10 relaxation in VASP, 6 runs (96 to 103 atoms): 230 to 527 s each on 16 vCPUs (AMD EPYC).", "r²SCAN response to a field in VASP, 4 runs (98 to 103 atoms): 443 to 1,109 s each on 16 vCPUs (AMD EPYC, Intel Xeon).", "r²SCAN+rVV10 force constants in VASP, 4 runs (98 to 103 atoms): 545 to 684 s each on 16 vCPUs (AMD EPYC).", "r²SCAN+rVV10 elastic constants in VASP, 6 runs (96 to 103 atoms): 619 to 1,090 s each on 16 vCPUs (AMD EPYC, Intel Xeon).", "HSE06 levels in VASP, 4 runs (98 to 103 atoms): 93 to 175 s each on 16 vCPUs (AMD EPYC, Intel Xeon).", "r²SCAN optical spectrum in VASP, 4 runs (98 to 103 atoms): 548 to 758 s each on 16 vCPUs (AMD EPYC)."]}